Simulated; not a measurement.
{"formula": "LuBiO3", "space_group": "R-3", "property": "large polarons", "method": {"name": "r²SCAN, by Fröhlich's model and Feynman's solution of it, from the band masses, the Born charges and the vibrations at Γ", "program": "dft", "known_error": "In our tests on six simple semiconductors and halides, the electrons' coupling lay within 20% of the value that follows from measurements in five (listed by Devreese, arXiv:cond-mat/0004497) and was half of it in CuCl (whose measured phonon we took from memory), and holes, edges of d or f bands and compounds of Pb, Bi or Po weren't tested."}, "notes": ["Spin–orbit coupling is left out. Where an edge is made of the levels of Bi, other than s levels, it can change that carrier's mass severalfold, and the other values change with the mass.", "Masses are in electron masses, at the polar phonons' energy from each band edge, and α is the Fröhlich coupling. The model leaves out short-range forces, which can trap a carrier whatever its α.", "Here k is in the reciprocal vectors of the cell that is given.", "The remaining notes are on the crystal's structure and ground state.", "With spin–orbit coupling a gap in r²SCAN is usually too narrow, so it needn't be nearer the real one than the gap without."], "caution": "The crystal's structure or ground state is in some doubt; see the notes after the results.", "structure": {"cell": {"a": 5.924, "c": 14.685}, "sites": [["Lu", "6c", 0, 0, 0.1412], ["Bi", "6c", 0, 0, 0.359], ["O", "18f", 0.0459, 0.2942, 0.7478]], "relaxed_in": "r²SCAN", "starting_structure": "a calculated one from the Materials Project"}, "values": {"electron_frohlich_coupling": 2.31, "electron_polaron_binding_meV": 140, "electron_polaron_mass_m_e": 1.3, "hole_frohlich_coupling": 4.72, "hole_polaron_binding_meV": 301, "hole_polaron_mass_m_e": null, "mean_longitudinal_polar_phonon_meV": 59}, "ground_state": {"method": "r²SCAN", "program": "dft", "energy_above_hull_meV_per_atom": 69, "magnetic_order": "none"}, "notes_on_the_results": {"notes": ["ε∞ is 5.06 and ε₀ is 28.1, and 1/ε∞ − 1/ε₀, as a mean over directions, is 0.161. The longitudinal polar modes that screen most lie between 48 and 74 meV.", "Electrons, at the zone-boundary point k = (0, 0, 1.5): the conductivity mass is 0.75, and α uses ⟨√m⟩² = 0.85. Summed over the polar modes, α is 2.31, and with a mean phonon of 59 meV the length √(ħ/2mω) is 8.7 Å. The polaron is bound by 140 meV, and its mass is 1.3. With the band's anisotropy, the coupling adds to the polaron's mass, to first order, as α = 2.68 would in a round band. By direction and band, the masses run from about 0.38 to 1.4 or more, so one mass stands for them only roughly.", "Holes, at a point near k = (0, 0, 1.29): the conductivity mass is 3.3, and α uses ⟨√m⟩² = 3.7. Summed over the polar modes, α is 4.72, and with a mean phonon of 59 meV the length √(ħ/2mω) is 4.2 Å. The polaron is bound by 301 meV, and its mass is 15. With the band's anisotropy, the coupling adds to the polaron's mass, to first order, as α = 5.63 would in a round band. By direction and band, the masses run from about 2.3 to 14 or more, so one mass stands for them only roughly. The polaron's mass counts as no value, since at so strong a coupling it rises steeply with any error in α, and the carrier may trap itself.", "Each band within 0.12 eV of an edge is calculated out to 0.4 Å⁻¹ from it, and interpolated smoothly between the calculated directions. The conductivity mass is from the carriers' mean squared speed in those bands, by Boltzmann's weights. Their kT is set to two fifths of the phonons' energy, so that a parabolic band's current would be carried at that energy.", "For the coupling and the range of masses, a band is taken as a parabola in each direction, which understates α and the polaron's mass where it flattens further out. Where it doesn't reach the phonons' energy, the parabola is fitted where it comes nearest to that, and is rough. In the coupling, a split-off band counts by its Boltzmann factor at 300 K, or is left out if it's over 0.04 eV away and flat in some direction. A polaron's mass is the conductivity mass times the factor that Feynman's whole solution gives for the ellipsoid that best fits its band.", "The remaining notes are on the crystal's structure and ground state.", "Another structure of this formula, one built by analogy in space group C2/c, lies 38 meV per atom below the crystal.", "Without spin–orbit coupling, a wide gap in r²SCAN of an oxide of Bi is typically within about 10% of the measured edge of absorption."]}, "run_times": {"this_property": ["r²SCAN DFPT Γ-point phonons, permittivity and Born charges with their ground state (10 atoms, 4×4×4 k-mesh, further k-points of its own for the field's response): 21 s on 16 vCPUs (Intel Xeon).", "r²SCAN single point with band energies, 3 runs (10 atoms, 4×4×4 k-mesh): from 6 s (bands at 1 k-point) to 15 s (bands at 134 k-points) on 4 vCPUs (Intel Xeon), summing to 34 s.", "Together these used 7.9 vCPU-minutes."]}}